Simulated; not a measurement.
{"formula": "MnS", "space_group": "Fm-3m", "property": "the elastic constants, and the bulk, shear and Young's moduli, in a hybrid", "method": {"name": "small strains in a hybrid, starting from the crystal as relaxed in B3LYP", "program": "dft", "run_in": "B3LYP", "as_run": ["The DFT code strained the relaxed crystal in B3LYP. Its stresses aren't corrected for its coarse k-mesh, since r²SCAN may not hold this insulator's state."], "in_general": "The crystal is strained slightly along each independent direction, in the hybrid that relaxed it and its own magnetic order. Each cell's atoms are relaxed on a coarse k-mesh, and r²SCAN's change of stress on a fine one corrects for that, except in a magnetic or correlated insulator, or where a strain nearly closes r²SCAN's gap. The moduli are Hill's means at 0 K. The DFT code relaxes the crystal and each strained cell's atoms, and gives the stresses. Our own scripts combine them and fit the constants."}, "caution": "Some of these results are doubtful; see the notes after them.", "structure": {"cell": {"a": 5.274}, "sites": [["Mn", "4a", 0, 0, 0], ["S", "4b", 0.5, 0.5, 0.5]], "relaxed_in": "B3LYP", "starting_structure": "a measured one from the Crystallography Open Database"}, "values": {"bulk_modulus_in_GPa": 76, "shear_modulus_in_GPa": 42, "Young's_modulus_in_GPa": 107}, "notes_on_the_results": {"notes": ["The DFT code strained the relaxed crystal in B3LYP. Its stresses aren't corrected for its coarse k-mesh, since r²SCAN may not hold this insulator's state.", "Elastic constants in GPa (atoms relaxed under strains of about 1%, averaged over magnetic domains): C₁₁ = 124, C₁₂ = 51.8, C₄₄ = 46.8.", "A polycrystal, by Hill's mean: bulk modulus 75.9 GPa, shear modulus 42.2 GPa, Young's modulus 107 GPa, Poisson's ratio 0.27."]}, "run_times": {"this_calculation": ["B3LYP relaxation in a fixed cell for the elastic constants, 5 runs (4 atoms, 64 k-points, spin-polarised, 1 step): 9 to 38 s each on 16 vCPUs, summing to 1.9 min."]}}